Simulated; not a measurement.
{"formula": "La2Pd3InSi4", "space_group": "P-4m2", "property": "electric field gradients and quadrupole couplings", "method": {"name": "r²SCAN", "program": "our DFT code", "known_error": "In our tests on 74 crystals, 83 quadrupole couplings of various elements lay typically 10% from the measured ones, and within 25% four times in five, though small ones can be far off."}, "notes": ["The gradients are for atoms at rest. Vzz is the tensor's principal value of largest size. A coupling is the size of eQVzz/h, for the isotope's tabulated quadrupole moment Q (Stone, IAEA, INDC(NDS)-0833, 2021). A site's number counts its element's sites in the structure's order.", "Spin–orbit coupling is left out, which can move the gradients at and beside In. In our tests it moved some heavy elements' by next to nothing, and Bi's in Bi₂Se₃ by over half."], "caution": "Some of these results are doubtful; see the notes after them.", "structure": {"cell": {"a": 4.293, "c": 10.407}, "sites": [["La", "2g", 0, 0.5, 0.2635], ["Pd", "1a", 0, 0, 0], ["Pd", "2g", 0, 0.5, 0.6137], ["In", "1b", 0.5, 0.5, 0], ["Si", "1c", 0.5, 0.5, 0.5], ["Si", "1d", 0, 0, 0.5], ["Si", "2g", 0, 0.5, 0.8484]], "relaxed_in": "r²SCAN", "starting_structure": "a guess, made by putting other elements into a known structure and scaling its cell"}, "values": {"sites": {"La": {"Vzz_1e21_V_per_m2": 5.68, "asymmetry": 0.6, "isotope": "139La", "quadrupole_coupling_size_MHz": 28.3, "highest_NQR_line_MHz": 5.84}, "Pd1": {"Vzz_1e21_V_per_m2": -4.86, "asymmetry": 0.0, "isotope": "105Pd", "quadrupole_coupling_size_MHz": 77.5, "highest_NQR_line_MHz": 23.3}, "Pd2": {"Vzz_1e21_V_per_m2": -1.58, "asymmetry": 0.71, "isotope": "105Pd", "quadrupole_coupling_size_MHz": 25.3, "highest_NQR_line_MHz": 7.01}, "In": {"Vzz_1e21_V_per_m2": -6.99, "asymmetry": 0.0, "Vzz_axis": "along c", "isotope": "115In", "quadrupole_coupling_size_MHz": 130, "highest_NQR_line_MHz": 21.7}, "Si1": {"Vzz_1e21_V_per_m2": -3.73, "asymmetry": 0.0}, "Si2": {"Vzz_1e21_V_per_m2": -3.94, "asymmetry": 0.0}, "Si3": {"Vzz_1e21_V_per_m2": -0.9, "asymmetry": 0.8}}}, "ground_state": {"method": "r²SCAN", "program": "our DFT code", "energy_above_hull_meV_per_atom": 33, "magnetic_order": "none"}, "notes_on_the_results": {"notes": ["By Löwdin's projections, In's p orbital along the axis of Vzz holds 0.77 electrons, and the two across it 0.72 each on average. These counts move charge from anions to cations, so they compare only between sites with like neighbours, and to about 0.03 electron. In our tests an imbalance of under 0.2 electron followed the gradient poorly.", "The gradient at Pd1 and Pd2 is what is left of large parts that cancel. In our repeats of gradients over 0.3 × 10²¹ V/m² that passed our other checks, our DFT code's and VASP's sizes differed by over a quarter at 3 of 36 sites of Pd and 12 of 55 of Pt.", "At La, Pd1, Pd2, Si1, Si2 and Si3, a coarser mesh of k-points may change the gradient by up to a quarter, or by 0.04 × 10²¹ V/m² where it is small."]}, "run_times": {"this_property": ["Our DFT code, r²SCAN single point with electric field gradients (10 atoms, 2,048 k-points): 20 s on 16 vCPUs (AMD EPYC).", "Our DFT code, r²SCAN single point with electric field gradients (10 atoms, 968 k-points): 35 s on 4 vCPUs (AMD EPYC).", "Our DFT code, r²SCAN single point (10 atoms, 486 k-points): 31 s on 4 vCPUs (AMD EPYC).", "Together these used 9.7 vCPU-minutes."]}}